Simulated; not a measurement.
{"formula": "Sn5O(PO4)6", "space_group": "R-3", "property": "infrared spectrum", "method": {"name": "r²SCAN, from the harmonic vibrations at Γ and the Born charges", "program": "dft", "known_error": "In our tests of r²SCAN on 200 measured infrared and Raman lines of 41 crystals, half of the frequencies were within 1.6% and nine in ten within 7%, soft ones worst, but no intensity was compared with a measurement."}, "notes": ["By symmetry, the optical modes are 17Ag + 17Eg, seen in Raman spectra alone; and 18Au + 18Eu, seen in infrared spectra alone.", "Only a few kinds of bond are examined in naming a mode's motion, so it may also stretch others.", "The lines are at their harmonic, transverse frequencies. Stability away from Γ wasn't calculated. Intensities are areas, averaged over directions and for a mole of the formula as it's written. A relative one has the largest as 100, and is null where symmetry forbids the line. Brackets give the direction of the field that is absorbed. Only the main shares of the kinetic energy are given.", "The values leave out spin–orbit coupling.", "The remaining notes are on the crystal's structure and ground state.", "The gap in r²SCAN is typically 20 to 30% too narrow, by our tests."], "structure": {"cell": {"a": 8.389, "c": 26.364}, "sites": [["Sn", "3a", 0, 0, 0], ["Sn", "6c", 0, 0, 0.1739], ["Sn", "6c", 0, 0, 0.4287], ["P", "18f", 0.0269, 0.2939, 0.9103], ["O", "3b", 0, 0, 0.5], ["O", "18f", 0.0363, 0.8027, 0.4035], ["O", "18f", 0.0858, 0.8661, 0.7805], ["O", "18f", 0.087, 0.8587, 0.1285], ["O", "18f", 0.0848, 0.2278, 0.9566]], "relaxed_in": "r²SCAN", "starting_structure": "a calculated one from the Materials Project"}, "values": {"infrared_active_lines": 36, "strongest_line_cm-1": 947, "its_intensity_km_per_mol": 6168, "total_intensity_km_per_mol": 27243, "highest_polar_longitudinal_frequency_cm-1": 1245, "lines": [{"frequency_cm-1": 38, "symmetry": "Eu (⊥ c)", "relative_intensity": 1, "raman_active": false, "kinetic_energy": "O 92%"}, {"frequency_cm-1": 73, "symmetry": "Au (∥ c)", "relative_intensity": 0, "raman_active": false, "kinetic_energy": "Sn 63%, O 34%"}, {"frequency_cm-1": 76, "symmetry": "Eg", "relative_intensity": null, "raman_active": true, "kinetic_energy": "O 47%, Sn 39%"}, {"frequency_cm-1": 104, "symmetry": "Eu (⊥ c)", "relative_intensity": 4, "raman_active": false, "kinetic_energy": "Sn 55%, O 39%"}, {"frequency_cm-1": 109, "symmetry": "Ag", "relative_intensity": null, "raman_active": true, "kinetic_energy": "O 94%", "motion": "turns PO₄ groups"}, {"frequency_cm-1": 115, "symmetry": "Au (∥ c)", "relative_intensity": 0, "raman_active": false, "kinetic_energy": "O 76%"}, {"frequency_cm-1": 119, "symmetry": "Eg", "relative_intensity": null, "raman_active": true, "kinetic_energy": "O 53%, Sn 36%"}, {"frequency_cm-1": 127, "symmetry": "Eu (⊥ c)", "relative_intensity": 1, "raman_active": false, "kinetic_energy": "O 67%, Sn 28%"}, {"frequency_cm-1": 127, "symmetry": "Eg", "relative_intensity": null, "raman_active": true, "kinetic_energy": "O 70%, Sn 23%"}, {"frequency_cm-1": 138, "symmetry": "Ag", "relative_intensity": null, "raman_active": true, "kinetic_energy": "Sn 64%, O 28%"}, {"frequency_cm-1": 166, "symmetry": "Eu (⊥ c)", "relative_intensity": 2, "raman_active": false, "kinetic_energy": "O 71%, Sn 24%"}, {"frequency_cm-1": 170, "symmetry": "Eg", "relative_intensity": null, "raman_active": true, "kinetic_energy": "O 57%, Sn 35%"}, {"frequency_cm-1": 175, "symmetry": "Eg", "relative_intensity": null, "raman_active": true, "kinetic_energy": "O 80%"}, {"frequency_cm-1": 179, "symmetry": "Eu (⊥ c)", "relative_intensity": 3, "raman_active": false, "kinetic_energy": "O 75%"}, {"frequency_cm-1": 192, "symmetry": "Au (∥ c)", "relative_intensity": 9, "raman_active": false, "kinetic_energy": "Sn 44%, O 44%"}, {"frequency_cm-1": 192, "symmetry": "Ag", "relative_intensity": null, "raman_active": true, "kinetic_energy": "O 80%, P 19%"}, {"frequency_cm-1": 196, "symmetry": "Au (∥ c)", "relative_intensity": 0, "raman_active": false, "kinetic_energy": "O 62%, Sn 25%"}, {"frequency_cm-1": 206, "symmetry": "Eu (⊥ c)", "relative_intensity": 2, "raman_active": false, "kinetic_energy": "O 48%, Sn 48%"}, {"frequency_cm-1": 208, "symmetry": "Ag", "relative_intensity": null, "raman_active": true, "kinetic_energy": "O 73%, P 21%", "motion": "shifts PO₄ groups"}, {"frequency_cm-1": 220, "symmetry": "Au (∥ c)", "relative_intensity": 1, "raman_active": false, "kinetic_energy": "O 77%", "motion": "turns PO₄ groups"}, {"frequency_cm-1": 225, "symmetry": "Ag", "relative_intensity": null, "raman_active": true, "kinetic_energy": "O 71%, P 19%", "motion": "shifts PO₄ groups"}, {"frequency_cm-1": 250, "symmetry": "Au (∥ c)", "relative_intensity": 0, "raman_active": false, "kinetic_energy": "O 57%, Sn 37%"}, {"frequency_cm-1": 252, "symmetry": "Eu (⊥ c)", "relative_intensity": 13, "raman_active": false, "kinetic_energy": "O 60%, P 21%, Sn 20%", "motion": "shifts PO₄ groups"}, {"frequency_cm-1": 254, "symmetry": "Eg", "relative_intensity": null, "raman_active": true, "kinetic_energy": "O 67%, Sn 17%, P 16%", "motion": "shifts PO₄ groups"}, {"frequency_cm-1": 273, "symmetry": "Ag", "relative_intensity": null, "raman_active": true, "kinetic_energy": "Sn 78%, O 21%"}, {"frequency_cm-1": 323, "symmetry": "Eg", "relative_intensity": null, "raman_active": true, "kinetic_energy": "O 82%"}, {"frequency_cm-1": 334, "symmetry": "Au (∥ c)", "relative_intensity": 2, "raman_active": false, "kinetic_energy": "O 78%"}, {"frequency_cm-1": 335, "symmetry": "Ag", "relative_intensity": null, "raman_active": true, "kinetic_energy": "O 76%, Sn 19%"}, {"frequency_cm-1": 337, "symmetry": "Eu (⊥ c)", "relative_intensity": 13, "raman_active": false, "kinetic_energy": "O 82%"}, {"frequency_cm-1": 362, "symmetry": "Eu (⊥ c)", "relative_intensity": 3, "raman_active": false, "kinetic_energy": "O 88%", "motion": "bends PO₄ groups"}, {"frequency_cm-1": 367, "symmetry": "Ag", "relative_intensity": null, "raman_active": true, "kinetic_energy": "O 84%"}, {"frequency_cm-1": 368, "symmetry": "Au (∥ c)", "relative_intensity": 1, "raman_active": false, "kinetic_energy": "O 91%", "motion": "bends PO₄ groups"}, {"frequency_cm-1": 372, "symmetry": "Eg", "relative_intensity": null, "raman_active": true, "kinetic_energy": "O 83%"}, {"frequency_cm-1": 378, "symmetry": "Eu (⊥ c)", "relative_intensity": 5, "raman_active": false, "kinetic_energy": "O 79%, Sn 16%"}, {"frequency_cm-1": 384, "symmetry": "Eg", "relative_intensity": null, "raman_active": true, "kinetic_energy": "O 87%", "motion": "bends PO₄ groups"}, {"frequency_cm-1": 404, "symmetry": "Ag", "relative_intensity": null, "raman_active": true, "kinetic_energy": "O 91%", "motion": "bends PO₄ groups"}, {"frequency_cm-1": 408, "symmetry": "Au (∥ c)", "relative_intensity": 8, "raman_active": false, "kinetic_energy": "O 79%, Sn 17%"}, {"frequency_cm-1": 477, "symmetry": "Eu (⊥ c)", "relative_intensity": 13, "raman_active": false, "kinetic_energy": "O 90%", "motion": "bends PO₄ groups"}, {"frequency_cm-1": 479, "symmetry": "Eg", "relative_intensity": null, "raman_active": true, "kinetic_energy": "O 92%", "motion": "bends PO₄ groups"}, {"frequency_cm-1": 495, "symmetry": "Ag", "relative_intensity": null, "raman_active": true, "kinetic_energy": "O 96%", "motion": "bends PO₄ groups"}, {"frequency_cm-1": 497, "symmetry": "Au (∥ c)", "relative_intensity": 0, "raman_active": false, "kinetic_energy": "O 96%", "motion": "bends PO₄ groups"}, {"frequency_cm-1": 526, "symmetry": "Eg", "relative_intensity": null, "raman_active": true, "kinetic_energy": "O 60%, P 37%", "motion": "bends PO₄ groups"}, {"frequency_cm-1": 540, "symmetry": "Eu (⊥ c)", "relative_intensity": 0, "raman_active": false, "kinetic_energy": "O 55%, P 39%", "motion": "bends PO₄ groups"}, {"frequency_cm-1": 548, "symmetry": "Ag", "relative_intensity": null, "raman_active": true, "kinetic_energy": "O 58%, P 40%", "motion": "bends PO₄ groups"}, {"frequency_cm-1": 549, "symmetry": "Au (∥ c)", "relative_intensity": 0, "raman_active": false, "kinetic_energy": "O 54%, P 40%", "motion": "bends PO₄ groups"}, {"frequency_cm-1": 610, "symmetry": "Au (∥ c)", "relative_intensity": 2, "raman_active": false, "kinetic_energy": "O 59%, P 38%", "motion": "bends PO₄ groups"}, {"frequency_cm-1": 616, "symmetry": "Ag", "relative_intensity": null, "raman_active": true, "kinetic_energy": "O 61%, P 36%", "motion": "bends PO₄ groups"}, {"frequency_cm-1": 617, "symmetry": "Eg", "relative_intensity": null, "raman_active": true, "kinetic_energy": "O 70%, P 28%", "motion": "bends PO₄ groups"}, {"frequency_cm-1": 620, "symmetry": "Au (∥ c)", "relative_intensity": 2, "raman_active": false, "kinetic_energy": "O 73%, P 25%", "motion": "bends PO₄ groups"}, {"frequency_cm-1": 624, "symmetry": "Eu (⊥ c)", "relative_intensity": 9, "raman_active": false, "kinetic_energy": "O 63%, P 30%", "motion": "bends PO₄ groups"}, {"frequency_cm-1": 638, "symmetry": "Ag", "relative_intensity": null, "raman_active": true, "kinetic_energy": "O 74%, P 22%", "motion": "bends PO₄ groups"}, {"frequency_cm-1": 640, "symmetry": "Eu (⊥ c)", "relative_intensity": 5, "raman_active": false, "kinetic_energy": "O 67%, P 28%", "motion": "bends PO₄ groups"}, {"frequency_cm-1": 644, "symmetry": "Eg", "relative_intensity": null, "raman_active": true, "kinetic_energy": "O 64%, P 29%", "motion": "bends PO₄ groups"}, {"frequency_cm-1": 947, "symmetry": "Eu (⊥ c)", "relative_intensity": 100, "raman_active": false, "kinetic_energy": "O 72%, P 28%", "motion": "stretches P–O antisymmetrically"}, {"frequency_cm-1": 949, "symmetry": "Eg", "relative_intensity": null, "raman_active": true, "kinetic_energy": "O 71%, P 28%", "motion": "stretches P–O antisymmetrically"}, {"frequency_cm-1": 956, "symmetry": "Au (∥ c)", "relative_intensity": 4, "raman_active": false, "kinetic_energy": "O 86%", "motion": "stretches Sn–O"}, {"frequency_cm-1": 1008, "symmetry": "Eg", "relative_intensity": null, "raman_active": true, "kinetic_energy": "O 76%, P 23%", "motion": "stretches P–O"}, {"frequency_cm-1": 1008, "symmetry": "Eu (⊥ c)", "relative_intensity": 24, "raman_active": false, "kinetic_energy": "O 80%, P 19%", "motion": "stretches P–O"}, {"frequency_cm-1": 1011, "symmetry": "Ag", "relative_intensity": null, "raman_active": true, "kinetic_energy": "O 87%", "motion": "stretches P–O"}, {"frequency_cm-1": 1024, "symmetry": "Au (∥ c)", "relative_intensity": 5, "raman_active": false, "kinetic_energy": "O 93%", "motion": "stretches P–O"}, {"frequency_cm-1": 1061, "symmetry": "Ag", "relative_intensity": null, "raman_active": true, "kinetic_energy": "O 64%, P 35%", "motion": "stretches P–O antisymmetrically"}, {"frequency_cm-1": 1070, "symmetry": "Au (∥ c)", "relative_intensity": 35, "raman_active": false, "kinetic_energy": "O 73%, P 26%", "motion": "stretches P–O antisymmetrically"}, {"frequency_cm-1": 1078, "symmetry": "Eg", "relative_intensity": null, "raman_active": true, "kinetic_energy": "O 70%, P 30%", "motion": "stretches P–O antisymmetrically"}, {"frequency_cm-1": 1103, "symmetry": "Eu (⊥ c)", "relative_intensity": 68, "raman_active": false, "kinetic_energy": "O 68%, P 32%", "motion": "stretches P–O antisymmetrically"}, {"frequency_cm-1": 1106, "symmetry": "Au (∥ c)", "relative_intensity": 58, "raman_active": false, "kinetic_energy": "O 67%, P 33%", "motion": "stretches P–O antisymmetrically"}, {"frequency_cm-1": 1116, "symmetry": "Eg", "relative_intensity": null, "raman_active": true, "kinetic_energy": "O 71%, P 29%", "motion": "stretches P–O antisymmetrically"}, {"frequency_cm-1": 1130, "symmetry": "Eu (⊥ c)", "relative_intensity": 43, "raman_active": false, "kinetic_energy": "O 70%, P 29%", "motion": "stretches P–O antisymmetrically"}, {"frequency_cm-1": 1154, "symmetry": "Ag", "relative_intensity": null, "raman_active": true, "kinetic_energy": "O 77%, P 23%", "motion": "stretches P–O antisymmetrically"}, {"frequency_cm-1": 1231, "symmetry": "Au (∥ c)", "relative_intensity": 5, "raman_active": false, "kinetic_energy": "O 68%, P 32%", "motion": "stretches P–O antisymmetrically"}, {"frequency_cm-1": 1248, "symmetry": "Ag", "relative_intensity": null, "raman_active": true, "kinetic_energy": "O 63%, P 37%", "motion": "stretches P–O antisymmetrically"}]}, "ground_state": {"method": "r²SCAN", "program": "dft", "energy_above_hull_meV_per_atom": 58, "magnetic_order": "none"}, "notes_on_the_results": {"notes": ["The Born charges, as means over directions and each element's atoms, are 4.01 for Sn, 3.70 for P and −1.69 for O. A line's dipole needn't follow from the mean Born charges, since their principal values run from 3.09 to 5.87 for Sn and from −3.24 to −0.90 for O."]}, "run_times": {"this_property": ["r²SCAN DFPT Γ-point phonons, permittivity and Born charges with their ground state (36 atoms, 25 k-points, further k-points of its own for the field's response): 87 s on 16 vCPUs (AMD EPYC)."]}}